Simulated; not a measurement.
{"formula": "ZrPdZnIn", "space_group": "F-43m", "property": "relaxed structure and formation energy", "method": {"name": "r²SCAN", "program": "dft", "known_error": "On alloys and other crystals with few anions or none in our tests, it missed measured formation enthalpies by 0.05 eV per atom and volumes by 1.5% on average. Its competing phases and elements may have used any of our builds. Put on one zero, their energies agreed within 0.13 meV per atom in nine of ten, but about one magnetic run in fifty ended in another state."}, "notes": ["A learned potential took the relaxation's first steps, and DFT finished it. No distortion of lower symmetry was looked for, except any that an order of spins or orbitals brings, so the crystal may be unstable against one.", "The hull is built from a list of measured and predicted phases of these elements, in the same method. Most of those were relaxed by a learned potential and then loosely by DFT, which in a few left the potential's cell as it was.", "In our tests the cohesive energies of 22 transition metals missed by 0.4 eV per atom on average, and a compound carries its elements' errors in proportion.", "The states at the Fermi level are averaged over about 0.1 eV.", "Our list of phases has no other structure of this formula, so none was compared."], "structure": {"cell": {"a": 6.574}, "sites": [["Zr", "4a", 0, 0, 0], ["Pd", "4c", 0.25, 0.25, 0.25], ["Zn", "4d", 0.75, 0.75, 0.75], ["In", "4b", 0.5, 0.5, 0.5]], "relaxed_in": "r²SCAN", "before_relaxation": {"source": "a calculated one from the Alexandria database", "space_group": "F-43m", "cell": {"a": 6.628}, "sites": [["Zr", "4a", 0, 0, 0], ["Pd", "4c", 0.25, 0.25, 0.25], ["Zn", "4d", 0.75, 0.75, 0.75], ["In", "4b", 0.5, 0.5, 0.5]]}}, "values": {"formation_energy_eV_per_atom": -0.514, "energy_above_hull_meV_per_atom": 45, "cohesive_energy_eV_per_atom": 3.93, "band_gap_eV": 0.0, "states_at_fermi_level_per_eV_per_atom": 0.34, "unenhanced_sommerfeld_coefficient_mJ_per_K2_per_mol_of_atoms": 0.79, "density_g_per_cm3": 8.83, "volume_Å3_per_atom": 17.76, "magnetic_order": "none", "dimensions_of_bonding": 3, "is_polar": false, "nearest_neighbours_Å": {"Pd–In": 2.85, "Zr–Pd": 2.85, "Zr–Zn": 2.85}, "neighbours": {"Zr": "4 Pd at 2.85 Å, 4 Zn at 2.85 Å and 6 In at 3.29 Å", "Pd": "4 In at 2.85 Å, 4 Zr at 2.85 Å and 6 Zn at 3.29 Å", "Zn": "4 Zr at 2.85 Å, 4 In at 2.85 Å and 6 Pd at 3.29 Å", "In": "4 Pd at 2.85 Å, 4 Zn at 2.85 Å and 6 Zr at 3.29 Å"}, "lowest_mixture_of_other_formulas": [{"formula": "ZrPdIn", "space_group": "P-62c", "share_of_atoms": 0.469, "formation_energy_eV_per_atom": -0.683, "structure_is_from": "our own calculations"}, {"formula": "Zr2Zn3In3", "space_group": "Pmmm", "share_of_atoms": 0.25, "formation_energy_eV_per_atom": -0.371, "structure_is_by_analogy": true}, {"formula": "PdZn", "space_group": "P4/mmm", "share_of_atoms": 0.188, "formation_energy_eV_per_atom": -0.596, "structure_is_from": "the Materials Project"}, {"formula": "ZrZn2", "space_group": "Fd-3m", "share_of_atoms": 0.094, "formation_energy_eV_per_atom": -0.374, "structure_is_from": "the Materials Project"}], "energy_above_that_mixture_meV_per_atom": 45}, "notes_on_the_results": {"notes": ["The formation energy is relative to ω-Zr (lower in r²SCAN than its usual form), fcc Pd (ferromagnetic in r²SCAN, unlike the real metal; the moments lower that metal by about 10 meV per Pd atom), hcp Zn and tetragonal In.", "No lower state came from starting with parallel spins."]}, "run_times": {"relaxation_and_ground_state": ["The learned potential PET-MAD, first guess at the structure, which DFT may not use (4 atoms): 12 s on 4 vCPUs (Intel Xeon).", "r²SCAN single point, 4 runs (4 atoms): from 5 s (5×5×5 k-mesh, spin-polarised) to 6 s (432 k-points, spin-polarised, light settings) on 4 vCPUs (AMD EPYC), summing to 21 s.", "r²SCAN relaxation, 2 runs (4 atoms, 4 steps): 5 s (8×8×8 k-mesh) and 17 s (14×14×14 k-mesh) on 4 vCPUs (AMD EPYC).", "r²SCAN single point with band energies (4 atoms, 9×9×9 k-mesh, bands at 108 k-points): 10 s on 4 vCPUs (AMD EPYC).", "Together these used 4.3 vCPU-minutes."]}}